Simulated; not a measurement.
{"formula": "Cu2GeSe3", "space_group": "Cc", "property": "doping limits", "method": {"name": "r²SCAN supercells of the charged native defects, at one k-point, corrected for their size, and set against HSE06's band edges", "program": "VASP 6.6.1, with our DFT code for the band edges and the permittivity, and pydefect 0.10.1 for the correction", "known_error": "Where two crystals' limits differed by 0.75 eV or more, the one with the lower value had reached the higher measured carrier density in 26 of 26 p-type pairs, mostly against three oxides, and 36 of 47 n-type ones, and in wide gaps the limits can be too hopeful by 0.7 eV or more."}, "notes": ["A limit is the Fermi level at which the first of these native defects costs nothing, and says nothing of whether a dopant dissolves or is shallow.", "The remaining notes are on the crystal's structure and ground state.", "r²SCAN puts Cu's and Ag's filled d levels too high, so such a compound's gap is typically 0.6 to 1.1 eV too narrow, and can close."], "values": {"host_band_gap_eV": 0.46, "p_type_limit_above_valence_band_eV": -0.67, "n_type_limit_below_conduction_band_eV": -0.07, "growth_for_these_limits": "the only one that competing phases leave"}, "structure": {"cell": {"a": 6.784, "b": 11.822, "c": 6.826, "beta": 109.16}, "sites": [["Cu", "4a", 0, 0.0842, 0], ["Cu", "4a", 0.0117, 0.2521, 0.5025], ["Ge", "4a", 0.0228, 0.4129, 0.0196], ["Se", "4a", 0.3798, 0.0847, 0.1314], ["Se", "4a", 0.3851, 0.2498, 0.6321], ["Se", "4a", 0.3931, 0.4151, 0.1281]], "relaxed_in": "r²SCAN", "starting_structure": "a measured one from the Crystallography Open Database"}, "ground_state": {"method": "r²SCAN", "program": "our DFT code", "energy_above_hull_meV_per_atom": 12, "magnetic_order": "none"}, "notes_on_the_results": {"notes": ["The limits are from vacancies of Cu, Ge and Se; interstitial Cu, Ge and Se; the antisites Se on Cu, Se on Ge, Cu on Se, Ge on Cu, Cu on Ge and Ge on Se. Net charges are in brackets, with any spin. With its electrons paired, each is taken at its usual charges, or, if it has none, at growing charges of both signs, up to one that is too great for it, and beyond 4 only as far as its ions' full charges lead. Unpaired electrons are tried where one of those states has a level for them. A listed state needn't be the defect's stable one anywhere in the gap, and at a high charge may include carriers that the host traps beside it. The supercell has 48 atoms, and its images lie 10.4 Å apart. There, at one mean-value k-point, away from Γ, VASP relaxed 69 defect structures with PBEsol, and then, with r²SCAN, each defect's best at each charge that it held. A relaxation stops, often at its first step in the second functional, once it is predicted to gain under 4 meV more in the first or 8 meV in the second, and that gain is counted. One that runs out of steps may have up to 50 meV left. The size correction (after Kumagai and Oba) uses a static permittivity of 14.4 to 19.3 by axis, from our DFT code's perturbation theory with r²SCAN. That functional gives this crystal a direct gap of only 0.12 eV, so the permittivity is a rough one, from a coarse k-mesh that avoids the points of high symmetry.", "Aligned by the mean electrostatic potential, HSE06's valence-band top lies 0.48 eV below r²SCAN's, and its conduction-band bottom 0.09 eV below r²SCAN's, whose gap is 0.07 eV with the supercell's settings. The chemical potentials are bounded by the crystal's competing phases, calculated in our DFT code with r²SCAN at 0 K. Any lower form of its own formula is ignored. These energies put the crystal 12 meV per atom above its competing phases of other formulas, which is within the functional's error, so it is taken as level with them, which narrows the chemical potentials' range or fixes them.", "p-type limit: −0.67 eV, counted from the valence-band top into the gap, and so inside the band. Only with the Fermi level there would Ge on Cu (3+) cost nothing. This is with chemical potentials, counted from the elements at 0 K, of −0.20 eV for Cu, 0.00 eV for Ge and −0.48 eV for Se, in equilibrium with elemental Ge, solid GeSe₂ from the Materials Project and solid Cu₅Ge₂Se₇ (structure by analogy). The limit depends on how stable solid Cu₅Ge₂Se₇ really is, for which only a predicted structure was used.", "In that growth, with the Fermi level at the valence-band top, the formation energies, in the order in which the donors would pin it, are 2.01 eV for Ge on Cu (3+), 1.53 eV for interstitial Ge (2+), 0.82 eV for interstitial Cu (+), 1.16 eV for Ge on Cu (+), 1.83 eV for Cu on Se (+) and 2.35 eV for Se on Cu (+). Where a defect costs more at a greater charge, by these energies it never takes that charge with the Fermi level in the gap. Ge on Cu (3+) has 4 Se at 2.44 to 2.52 Å, where Cu had 4 Se at 2.40 Å.", "n-type limit: −0.07 eV, counted from the conduction-band bottom into the gap, and so inside the band. Only with the Fermi level there would the Cu vacancy (−) cost nothing. By HSE06's edges that is too near the edge to tell whether n-type doping is hindered. This is in the same growth. The limit depends on how stable solid Cu₅Ge₂Se₇ really is, for which only a predicted structure was used.", "In that growth, with the Fermi level at the conduction-band bottom, the formation energies, in the order in which the acceptors would pin it, are 0.07 eV for the Cu vacancy (−), 0.74 eV for Cu on Ge (2−, spin 1/2), 1.22 eV for Cu on Ge (3−), 0.95 eV for Ge on Se (2−), 2.72 eV for the Ge vacancy (4−), 2.11 eV for the Ge vacancy (3−, spin 1/2), 1.65 eV for the Se vacancy (2−), 2.55 eV for Cu on Se (3−), 2.05 eV for the Ge vacancy (2−, spin 1), 1.28 eV for Cu on Ge (−), 3.31 eV for interstitial Se (2−) and 1.74 eV for Cu on Se (−). Where a defect costs more at a greater charge, by these energies it never takes that charge with the Fermi level in the gap. Around the Cu vacancy (−), its 4 nearest Se (at first 2.40 Å away) move about 0.1 Å inwards.", "The Se vacancy (2+), the Se vacancy (+), interstitial Ge (4+), interstitial Ge (3+), Se on Cu (3+), Se on Cu (2+), Se on Ge (2+), Se on Ge (+), Cu on Se (3+), Cu on Se (2+), Ge on Cu (2+) and the Ge vacancy (−) are left out, since each doesn't hold that charge here, and takes electrons from the valence band or from distant atoms. Whether a defect holds a charge was tested only in PBEsol or r²SCAN, so a state that is left out might be held with the Fermi level between r²SCAN's band edge and HSE06's. The p-type limit lies beyond r²SCAN's own band edge, so such a state could pin the Fermi level sooner. A hole or an electron in a wide orbital that is made of a band's own states is taken to move with that band's edge from r²SCAN to HSE06. The formation energies above include that change, which is 0.95 eV for Ge on Cu (3+), −0.17 eV for the Ge vacancy (4−), 0.48 eV for the Ge vacancy (2−, spin 1), −0.17 eV for Cu on Ge (3−) and 0.95 eV for Cu on Ge (−)."]}, "run_times": {"this_property": ["Our DFT code, r²SCAN single point (12 atoms, 36 k-points): 11 s on 4 vCPUs (Intel Xeon 6975P-C).", "Our DFT code, HSE06 single point with band energies, 2 runs (12 atoms, 4×4×4 k-mesh): 3.0 min (bands at 4 k-points) and 3.8 min (bands at 5 k-points) on 16 vCPUs (AMD EPYC).", "Our DFT code, HSE06 single point (12 atoms, 4×4×4 k-mesh): 2.2 min on 16 vCPUs (AMD EPYC).", "Our DFT code, r²SCAN single point with band energies (12 atoms, 80 k-points, bands at 4 k-points): 23 s on 4 vCPUs (AMD EPYC).", "Our DFT code, r²SCAN DFPT permittivity and Born charges with their ground state (12 atoms, 36 k-points): 4.6 min on 16 vCPUs (AMD EPYC).", "Our DFT code, r²SCAN DFPT Γ-point phonons with their ground state (12 atoms, 36 k-points): 34 min on 16 vCPUs (AMD EPYC).", "pydefect, finite-size charge corrections, 88 runs: 2 to 3 s each on 4 vCPUs (AMD EPYC), summing to 3.5 min.", "Its runs, timed or not, include those on the perfect crystal, and any on an element, but not those behind its hull of competing phases."]}}